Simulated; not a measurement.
{"formula": "VCu3Au12", "space_group": "P4/mmm", "property": "magnetic ground state among collinear orders", "method": {"name": "r²SCAN", "program": "dft", "known_error": "On metals of V to Ni other than oxides and halides in our tests, it told rightly whether a magnet has a net moment or is an antiferromagnet in 82 of 96, made strong magnets' net moments 14% too large on average, and gave moments to 13 of 22 that have no magnetic order. Its competing phases and elements may have used any of our builds. Put on one zero, their energies agreed within 0.13 meV per atom in nine of ten, but about one magnetic run in fifty ended in another state."}, "notes": ["The moments are spins alone, and a site's is that within a sphere whose radius is about 0.4 of its atom's shortest bond.", "The values with spin–orbit coupling rest on a further run, with no atom moved and the spins started along c. All the others leave it out.", "Plain r²SCAN's moments in the antiferromagnetic metals that we tested were about right where the measured ones are large, but 1 to 2 μB too high where those are about 2 μB or less. Plain r²SCAN also gives moments, small or large, to many metals that have no magnetic order."], "caution": "Some of these results are doubtful; see the notes after them.", "values": {"magnetic_order": "antiferromagnetic", "kind_of_order_is_decided_in_this_method": true, "net_moment_μB_per_formula_unit": 0.0, "site_moments_μB": {"V": [2.62, -2.62]}, "with_spin_orbit": {"sizes_of_spin_moments_μB": {"V": 2.59}}, "without_it_on_the_same_k_points": {"sizes_of_spin_moments_μB": {"V": 2.62}}, "list_of_orders": [{"order": "the ground state's order (spins opposed in all of the V–V pairs at 4.04 Å and all at 16.01 Å)", "energy_meV_per_magnetic_atom": -24}, {"order": "spins opposed in all of the V–V pairs at 4.04 Å and none at 16.01 Å", "energy_meV_per_magnetic_atom": -15.2}, {"order": "parallel spins", "energy_meV_per_magnetic_atom": 0}, {"order": "spins opposed in half of the V–V pairs at 4.04 Å and all at 16.01 Å", "energy_meV_per_magnetic_atom": 0.6}]}, "structure": {"cell": {"a": 4.044, "c": 16.008}, "sites": [["V", "1a", 0, 0, 0], ["Cu", "1b", 0, 0, 0.5], ["Cu", "2g", 0, 0, 0.2539], ["Au", "1c", 0.5, 0.5, 0], ["Au", "1d", 0.5, 0.5, 0.5], ["Au", "2h", 0.5, 0.5, 0.2524], ["Au", "4i", 0, 0.5, 0.1278], ["Au", "4i", 0, 0.5, 0.3763]], "relaxed_in": "r²SCAN", "starting_structure": "a calculated one from the Alexandria database"}, "ground_state": {"method": "r²SCAN", "program": "dft", "energy_above_hull_meV_per_atom": 42}, "notes_on_the_results": {"notes": ["By their coarse meshes of k-points, the list's energies can be several meV off.", "Spins are opposed in all of the V–V pairs at 4.04 Å and in none at 5.72 Å. The spins form alternating (111) layers, 2.8 Å apart.", "This is the lowest state found from seven collinear starts. The list's distances and energies, per V, are from rougher runs with fewer k-points, on the structure relaxed from parallel spins. With the full k-points, and relaxed only where that promised a gain, this state lies 66 meV per V below parallel spins. Relaxing this order promised next to no gain, so its structure is the one to which the parallel start relaxed. The list leaves out further states, from +6.0 up."]}}